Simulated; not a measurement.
{"formula": "Ca2CuNiN2", "space_group": "Pmmm", "property": "Bader charges", "method": {"name": "r²SCAN, with Bader's analysis of the density", "program": "our DFT code", "known_error": "In our tests on over 100 crystals, our DFT code's and VASP's mean charges of an element differed by 0.01 e in the median, and by about 0.3 e at most, in perchlorates, where our DFT code's match a calculation with all the electrons."}, "notes": ["Sites are numbered by element in the order of the structure's list, and are given only where an element's atoms differ by 0.05 e or more.", "A Bader charge is not an oxidation state: in a salt it's usually smaller, and in an alloy it also counts how the atoms share the space.", "Our own script averages the atoms' charges, and gives any maximum of the density on a bond between two like atoms of a non-metal or metalloid to those atoms.", "Electrons between the atoms, as in an electride, count as an atom's unless the density has a maximum there."], "values": {"mean_charges_e": {"Ca": 1.44, "Cu": 0.21, "Ni": 0.08, "N": -1.59}, "charges_of_unlike_sites_e": {"N1": -1.66, "N2": -1.51}, "mean_basin_volumes_Å3": {"Ca": 12.7, "Cu": 17.3, "Ni": 18.0, "N": 14.3}}, "structure": {"cell": {"a": 3.515, "b": 3.689, "c": 6.88}, "sites": [["Ca", "2q", 0, 0, 0.2491], ["Cu", "1f", 0.5, 0.5, 0], ["Ni", "1h", 0.5, 0.5, 0.5], ["N", "1b", 0.5, 0, 0], ["N", "1g", 0, 0.5, 0.5]], "relaxed_in": "r²SCAN", "starting_structure": "a calculated one, made by putting other elements into a structure from the Materials Project or the Crystallography Open Database and relaxing it with the learned potential PET-OMat"}, "ground_state": {"method": "r²SCAN", "program": "our DFT code", "energy_above_hull_meV_per_atom": 2, "magnetic_order": "none"}, "run_times": {"this_property": ["Our DFT code, r²SCAN single point with Bader charges (6 atoms, 1,000 k-points): 24 s on 4 vCPUs (AMD EPYC)."]}}